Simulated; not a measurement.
{"formula": "Cu2NiPSe4", "space_group": "P1", "property": "band gap", "method": {"name": "HSE06, without phonons or spin–orbit coupling", "program": "dft", "known_error": "In our tests on 44 magnetic insulators of 3d metals, HSE06 missed the measured gap, mostly an edge of absorption, by 0.7 eV on average, and was usually too wide."}, "notes": ["Whether the gap is direct is judged in the zone of the magnetic cell, which is twice as large as the crystal's primitive cell and folds its bands.", "HSE06 can open a false gap in a magnetic chalcogenide, pnictide or intermetallic compound of V, Cr, Fe, Co or Ni that is really a metal, or make a real gap far too wide: in one of our tests three times the measured one.", "The remaining notes are on the crystal's structure and ground state.", "r²SCAN can give a metal moments that are too large, or that the real one lacks, and can choose the wrong order."], "caution": "The crystal's structure or ground state is in some doubt; see the notes after the results.", "values": {"band_gap_eV": 0.44, "gap_type": "indirect", "least_direct_gap_eV": 0.56, "sizes_of_the_largest_moments_within_atomic_spheres_μB": {"Ni": 0.91}}, "structure": {"cell": {"a": 5.399, "b": 5.515, "c": 6.553, "alpha": 113.6, "beta": 112.3, "gamma": 91.37}, "sites": [["Cu", "1a", 0, 0, 0], ["Cu", "1a", 0.2673, 0.7382, 0.4962], ["Ni", "1a", 0.7788, 0.2518, 0.4902], ["P", "1a", 0.5119, 0.4909, 0.9921], ["Se", "1a", 0.1384, 0.6132, 0.7545], ["Se", "1a", 0.397, 0.366, 0.2422], ["Se", "1a", 0.6342, 0.1256, 0.7359], ["Se", "1a", 0.8777, 0.8563, 0.255]], "relaxed_in": "r²SCAN", "starting_structure": "a calculated one from the Alexandria database"}, "ground_state": {"method": "r²SCAN", "program": "dft", "energy_above_hull_meV_per_atom": 107, "band_gap_eV": 0.0, "magnetic_order": "antiferromagnetic"}, "notes_on_the_results": {"notes": ["The remaining notes are on the crystal's structure and ground state.", "The crystal's relaxation began in space group I-4 with 8 atoms in the primitive cell, and didn't keep that symmetry.", "Against the structure on which the magnetic orders were first compared, the lowest one's relaxation strains the crystal by up to 2.4% and shifts atoms by up to 0.12 Å.", "The ground state's bands, in r²SCAN, touch or overlap only slightly, and that functional can close a real gap."]}, "run_times": {"this_property": ["HSE06 single point with band energies, 3 runs (16 atoms, 60 k-points, spin-polarised): from 2.2 min to 2.8 min (both of those: bands at 9 k-points) on 32 vCPUs (AMD EPYC), summing to 7.3 min.", "PBEsol+U single point, 2 runs (16 atoms, 12 k-points, spin-polarised): 33 to 49 s each on 4 vCPUs (Intel Xeon).", "PBEsol+U search for the lowest filling of the orbitals (16 atoms, 12 k-points, spin-polarised, light settings): 2.7 min on 4 vCPUs (Intel Xeon).", "Together these used 4.2 vCPU-hours."]}}